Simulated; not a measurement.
{"formula": "Sc2Hf3TiN6", "space_group": "C2/m", "property": "plasma frequency and Fermi velocity", "method": {"name": "r²SCAN", "program": "The DFT code and BoltzTraP2 26.3.1", "known_error": "In our tests on 28 metals, its plasma frequencies missed the measured ones by 13% in the median and were mostly too high, most of all in the magnets Fe and FeSn, at 1.7 and 2.6 times the measured."}, "notes": ["BoltzTraP2 interpolated the bands from 10969 irreducible k-points. The sums over the Fermi surface are at 300 K, without spin–orbit coupling. The plasma frequency is Drude's, unscreened. All electrons are taken to have one mean free path λ, which isn't calculated. Correlations that make electrons heavier are left out."], "structure": {"cell": {"a": 13.783, "b": 3.166, "c": 6.318, "beta": 103.02}, "sites": [["Sc", "4i", 0.3349, 0, 0.1699], ["Hf", "2a", 0, 0, 0], ["Hf", "4i", 0.3351, 0, 0.6638], ["Ti", "2c", 0, 0, 0.5], ["N", "4i", 0.1656, 0, 0.0865], ["N", "4i", 0.1663, 0, 0.582], ["N", "4i", 0.4994, 0, 0.7483]], "relaxed_in": "r²SCAN", "starting_structure": "a calculated one from the Alexandria database"}, "values": {"plasma_frequency_eV": 5.26, "rms_fermi_velocity_1e5_m_per_s": 6.67, "resistivity_times_mean_free_path_1e-16_ohm_m2": 12.5, "lowest_plasma_frequency_eV": 4.46, "highest_plasma_frequency_eV": 6.02, "resistivity_times_mean_free_path_along_best_axis_1e-16_ohm_m2": 10.0, "resistivity_times_mean_free_path_along_worst_axis_1e-16_ohm_m2": 16.0}, "ground_state": {"method": "r²SCAN", "program": "dft", "energy_above_hull_meV_per_atom": 21, "magnetic_order": "none"}, "notes_on_the_results": {"notes": ["The plasma frequency is 6.02 eV along b, 5.19 at 22° from c and 4.46 at 9° from [101], with a root mean square of 5.26. On their own k-mesh, these sums have 0.27 states per eV and atom at the Fermi level.", "The resistivity times λ is 10.0 × 10⁻¹⁶ Ω m² along b, 12.9 at 21° from [10−1] and 16.0 at 20° from [101], with a harmonic mean of 12.5."]}, "run_times": {"this_property": ["r²SCAN single point with band energies, 16 runs (12 atoms, 405 k-points): from 9 s (bands at 320 k-points) to 41 s (bands at 1,828 k-points) on 16 vCPUs (AMD EPYC), summing to 7.2 min.", "BoltzTraP2, band interpolation and Boltzmann transport, 3 runs (12 atoms, 5 bands): from 5 s (180 irreducible k-points) to 11 s (1,171 irreducible k-points) on 4 vCPUs (AMD EPYC), summing to 23 s.", "BoltzTraP2, band interpolation and Boltzmann transport, 2 runs (12 atoms, 5 bands): 41 s (4,057 irreducible k-points) and 5.7 min (10,969 irreducible k-points) on 32 vCPUs (Intel Xeon).", "Together these used 5.4 vCPU-hours."]}}